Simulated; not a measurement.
{"formula": "Ni2NbGa", "space_group": "Fm-3m", "property": "optical response and colour of a metal", "method": {"name": "r²SCAN", "program": "dft", "known_error": "In our tests on 21 metals, its reflectance near 633 nm missed the measured one by 4 percentage points in the median, but by 19 to 28 in copper, TiN and AuAl₂, and in an earlier test by 38 in VN."}, "notes": ["The spectrum is that of independent particles, without local fields or spin–orbit coupling. The free electrons' damping isn't calculated, but taken as 0.1 eV. The transitions between bands are smeared by 0.1 eV, and their lifetimes, which would smooth peaks and dips, are left out.", "A reflectance is a flat surface's at normal incidence, and the colour is that of its mirror reflection in daylight. They and ε are means over polarisations. The film is free-standing and has that mean ε, and the sunlight is AM1.5G. The sphere is far smaller than the wavelength, and a value for a range is a mean over photon energy.", "The lowest plasmon is taken as the first energy at which ε₁ rises through zero with an ε₂ under 2, or under 5 if that zero is sharp. The strongest peak of energy loss can lie far higher. Over 8 eV ε₁ often grazes zero, so the plasmon can be many eV wide, and another zero could have counted. Its energy hasn't been tested against measurement.", "The remaining notes are on the crystal's structure and ground state.", "A real form can lie above another if it is made at high pressure or temperature. DFT can also misrank two forms, as r²SCAN puts rutile above anatase, and hcp Co above bcc."], "structure": {"cell": {"a": 5.934}, "sites": [["Ni", "8c", 0.25, 0.25, 0.25], ["Nb", "4a", 0, 0, 0], ["Ga", "4b", 0.5, 0.5, 0.5]], "relaxed_in": "r²SCAN", "starting_structure": "a calculated one from the Materials Project"}, "values": {"unscreened_plasma_energy_of_free_electrons_eV": 3.94, "lowest_plasmon_eV": 16.87, "interband_onset_eV": null, "reflectance_percent": {"450 nm": 48, "550 nm": 49, "633 nm": 48, "650 nm": 48}, "permittivity_at_633_nm": {"ε1": 13, "ε2": 19}, "interband_ε2": {"0.5 eV": 32, "0.75 eV": 32, "1 eV": 29, "1.25 eV": 19, "1.5 eV": 13, "2 eV": 19, "3 eV": 24, "5 eV": 8.3}, "colour_CIELAB": {"L*": 75, "a*": -1, "b*": 0, "C*": 1}, "sunlight_absorbed_by_an_opaque_piece_percent": 49, "daylight_through_a_10_nm_film_percent": 21, "absorption_of_a_small_sphere_in_water_um2_per_um3": {"400 to 700 nm": 8.1, "700 to 1350 nm": 5.7}, "mean_interband_ε2_from_800_to_2500_nm": 25}, "ground_state": {"method": "r²SCAN", "program": "dft", "energy_above_hull_meV_per_atom": 40, "magnetic_order": "none"}, "notes_on_the_results": {"notes": ["The mean ε₁ first rises through zero at 0.82 eV, but with an ε₂ of 34 that is too damped to count as a plasmon. The lowest zero that is sharp, or has little loss, is the plasmon at 16.87 eV.", "Up to 8 eV, the mean ε₂ of the transitions between bands has local peaks of 33 at 0.6 eV and 31 at 3.4 eV. It is already over 1 at 0.3 eV, the lowest energy that is looked at, so no onset is given. A clear window, in which it stays under 1 just above the plasmon, is looked for only where the plasmon lies under 5 eV.", "Between 0.5 and 5 eV, a small sphere of it in water absorbs with its most prominent peak at 1.38 eV, where its cross-section for each volume is 8.0 μm² per μm³ and ε is 3.8 + 15i. By 5 eV that cross-section has risen further, to 62. The sphere's plasmon needs ε₁ near −3.5 and a small ε₂.", "The remaining notes are on the crystal's structure and ground state.", "The crystal lies 40 meV per atom above another structure of this formula, one from Alexandria in space group P6_3/mmc."]}, "run_times": {"this_property": ["r²SCAN single point with independent-particle optics (4 atoms, 11×11×11 k-mesh, 33 empty bands): 45 s on 4 vCPUs (AMD EPYC)."]}}